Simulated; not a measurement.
{"formula": "La3ScIn4", "space_group": "P4/mmm", "property": "plasma frequency and Fermi velocity", "method": {"name": "r²SCAN", "program": "The DFT code and BoltzTraP2 26.3.1", "known_error": "In our tests on 28 metals, its plasma frequencies missed the measured ones by 13% in the median and were mostly too high, most of all in the magnets Fe and FeSn, at 1.7 and 2.6 times the measured."}, "notes": ["BoltzTraP2 interpolated the bands from 98 irreducible k-points. The sums over the Fermi surface are at 300 K, without spin–orbit coupling. The plasma frequency is Drude's, unscreened. All electrons are taken to have one mean free path λ, which isn't calculated. Correlations that make electrons heavier are left out."], "structure": {"cell": {"a": 3.774, "c": 16.081}, "sites": [["La", "1a", 0, 0, 0], ["La", "2g", 0, 0, 0.2654], ["Sc", "1b", 0, 0, 0.5], ["In", "2h", 0.5, 0.5, 0.1334], ["In", "2h", 0.5, 0.5, 0.4009]], "relaxed_in": "r²SCAN", "starting_structure": "a calculated one from the Alexandria database"}, "values": {"plasma_frequency_eV": 2.87, "rms_fermi_velocity_1e5_m_per_s": 3.97, "resistivity_times_mean_free_path_1e-16_ohm_m2": 29.2, "lowest_plasma_frequency_eV": 1.89, "highest_plasma_frequency_eV": 3.25, "resistivity_times_mean_free_path_along_best_axis_1e-16_ohm_m2": 22.7, "resistivity_times_mean_free_path_along_worst_axis_1e-16_ohm_m2": 68.6}, "ground_state": {"method": "r²SCAN", "program": "dft", "energy_above_hull_meV_per_atom": 29, "magnetic_order": "none"}, "notes_on_the_results": {"notes": ["The plasma frequency is 3.25 eV in the ab plane and 1.89 along c, with a root mean square of 2.87. On their own k-mesh, these sums have 0.57 states per eV and atom at the Fermi level.", "The resistivity times λ is 22.7 × 10⁻¹⁶ Ω m² in the ab plane and 68.6 along c, with a harmonic mean of 29.2."]}, "run_times": {"this_property": ["r²SCAN single point with band energies (8 atoms, 256 k-points, bands at 44 k-points): 10 s on 4 vCPUs (AMD EPYC).", "r²SCAN single point with band energies, 2 runs (8 atoms, 256 k-points): 9 s (bands at 98 k-points) and 17 s (bands at 320 k-points) on 16 vCPUs (AMD EPYC).", "BoltzTraP2, band interpolation and Boltzmann transport, 2 runs (8 atoms, 9 bands): 7 s (44 irreducible k-points) and 8 s (98 irreducible k-points) on 4 vCPUs (Intel Xeon).", "Together these used 8.6 vCPU-minutes."]}}